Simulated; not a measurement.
{"formula": "KCl", "space_group": "Fm-3m", "property": "the optical frequencies, with the atoms that move in each", "method": {"name": "lattice dynamics at Γ, starting from the crystal as relaxed in rev-vdW-DF2", "program": "VASP 6.6.1", "run_in": "rev-vdW-DF2", "as_run": ["VASP calculated the vibrations at Γ from displacements in rev-vdW-DF2, for the relaxed crystal."], "in_general": "The harmonic frequencies at the zone centre of the primitive cell are calculated in the ground state's own method and magnetic order, for a metal or an insulator. They leave out the longitudinal shift, anharmonicity and the rest of the zone, so they can't show that a crystal is stable. Against 15 or more crystals' measurements, r²SCAN's and HSE06's highest frequency was typically 2 or 3% off, more if soft. Our DFT code gives the force constants, or VASP the forces on displaced atoms, from which our own scripts take them. The scripts impose the crystal's symmetry and the acoustic sum rule, and find the modes."}, "notes": ["VASP calculated the vibrations at Γ from displacements in rev-vdW-DF2, for the relaxed crystal."], "values": {"lowest_optical_vibration_at_Γ_in_cm⁻¹": 147, "highest_vibration_at_Γ_without_the_longitudinal_shift_in_cm⁻¹": 147}, "structure": {"cell": {"a": 6.261}, "sites": [["K", "4a", 0, 0, 0], ["Cl", "4b", 0.5, 0.5, 0.5]], "relaxed_in": "rev-vdW-DF2", "starting_structure": "a measured one from the Crystallography Open Database"}, "notes_on_the_results": {"notes": ["Optical vibrations at Γ in cm⁻¹: 147 (×3). Its kinetic energy is 52% Cl and 48% K. In a polar crystal these are the transverse frequencies.", "Each element's frequency in cm⁻¹, if one of its atoms moved in every primitive cell, all in step, with the other atoms held, as a root mean square over sites and directions: K 102 and Cl 107. The root mean square of all the frequencies at Γ, with the three acoustic ones as zero, is 104 cm⁻¹."]}, "run_times": {"this_calculation": ["VASP, rev-vdW-DF2 forces in one displaced cell for Γ phonons, 2 runs (2 atoms, 5×5×5 k-mesh): 24 to 31 s each on 16 vCPUs (AMD EPYC)."]}}